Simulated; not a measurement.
{"formula": "LaIrPdP2", "space_group": "P4/nmm", "property": "optical response and colour of a metal", "method": {"name": "r²SCAN", "program": "dft", "known_error": "In our tests on 21 metals, its reflectance near 633 nm missed the measured one by 4 percentage points in the median, but by 19 to 28 in copper, TiN and AuAl₂, and in an earlier test by 38 in VN."}, "notes": ["The spectrum is that of independent particles, without local fields or spin–orbit coupling. The free electrons' damping isn't calculated, but taken as 0.1 eV. The transitions between bands are smeared by 0.1 eV, and their lifetimes, which would smooth peaks and dips, are left out.", "A reflectance is a flat surface's at normal incidence, and the colour is that of its mirror reflection in daylight. They and ε are means over polarisations. The film is free-standing and has that mean ε, and the sunlight is AM1.5G. The sphere is far smaller than the wavelength, and a value for a range is a mean over photon energy. The dip is the lowest clear local minimum from 390 to 750 nm, and its place is only rough.", "r²SCAN misplaces the f levels of La, so the transitions from or to them are unreliable.", "The lowest plasmon is taken as the first energy at which ε₁ rises through zero with an ε₂ under 2, or under 5 if that zero is sharp. The strongest peak of energy loss can lie far higher. Over 8 eV ε₁ often grazes zero, so the plasmon can be many eV wide, and another zero could have counted. Its energy hasn't been tested against measurement."], "values": {"unscreened_plasma_energy_of_free_electrons_eV": 4.41, "least_unscreened_plasma_energy_over_polarisations_eV": 2.95, "polarisation_of_plasmon_and_onset": "across c", "lowest_plasmon_eV": 17.5, "interband_onset_eV": null, "reflectance_percent": {"450 nm": 35, "550 nm": 36, "633 nm": 41, "650 nm": 43}, "permittivity_at_633_nm": {"ε1": 1.1, "ε2": 9.9}, "dip_in_reflectance": {"wavelength_nm": 480, "reflectance_percent": 34}, "interband_ε2": {"0.5 eV": 40, "0.75 eV": 32, "1 eV": 19, "1.25 eV": 17, "1.5 eV": 14, "2 eV": 9.4, "3 eV": 10, "5 eV": 9.6}, "colour_CIELAB": {"L*": 67, "a*": 3, "b*": 1, "C*": 3}, "sunlight_absorbed_by_an_opaque_piece_percent": 50, "daylight_through_a_10_nm_film_percent": 42, "width_of_hyperbolic_range_eV": 0.0, "absorption_of_a_small_sphere_in_water_um2_per_um3": {"400 to 700 nm": 16, "700 to 1350 nm": 9.0}, "mean_interband_ε2_from_800_to_2500_nm": 23}, "structure": {"origin_choice": 2, "cell": {"a": 4.286, "c": 9.563}, "sites": [["La", "2c", 0.25, 0.25, 0.2544], ["Ir", "2c", 0.25, 0.25, 0.606], ["Pd", "2a", 0.75, 0.25, 0], ["P", "2b", 0.75, 0.25, 0.5], ["P", "2c", 0.25, 0.25, 0.8562]], "relaxed_in": "r²SCAN", "starting_structure": "a calculated one from the Open Quantum Materials Database"}, "ground_state": {"method": "r²SCAN", "program": "dft", "energy_above_hull_meV_per_atom": 0, "magnetic_order": "none"}, "notes_on_the_results": {"notes": ["The free electrons' plasma energy is 4.41 eV (5.0 across c and 2.9 along c). The plasmon is given for light polarised across c, where the crystal conducts best. That polarisation's ε₁ first rises through zero at 1.97 eV, but with an ε₂ of 8.7 that is too damped to count as a plasmon. The lowest zero that is sharp, or has little loss, is the plasmon at 17.50 eV.", "Up to 8 eV, the mean ε₂ of the transitions between bands has a local peak of 12 at 3.4 eV. For light polarised across c, the ε₂ of the transitions between bands is already over 1 at 0.3 eV, the lowest energy that is looked at, so no onset is given. A clear window, in which it stays under 1 just above the plasmon, is looked for only where the plasmon lies under 5 eV.", "At 633 nm, by axis, ε is −0.10 + 8.8i across c and 3.6 + 12i along c.", "Between 0.5 and 5 eV, a small sphere of it in water absorbs with its most prominent peak at 2.00 eV, where its cross-section for each volume is 18 μm² per μm³ and ε is 0.44 + 8.3i for the polarisation that absorbs most. By 5 eV that cross-section has risen further, to 41. The sphere's plasmon needs ε₁ near −3.5 and a small ε₂.", "From 0.41 eV to 0.77 eV, ε₁ is negative for one polarisation and positive for another, and that is the widest of several such stretches. But to count as hyperbolic it has to be larger in size than ε₂ in both, and no such range is 0.05 eV wide. Within that stretch it comes nearest at 0.56 eV, where ε is −70 + 43i across c and 16 + 54i along c."]}, "run_times": {"this_property": ["r²SCAN single point with independent-particle optics (10 atoms, 384 k-points, 96 empty bands, k·p interpolation between the k-points): 27 min on 4 vCPUs (AMD EPYC)."]}}